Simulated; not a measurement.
{"formula": "TaNbWMo3", "space_group": "P2_1/m", "property": "optical response and colour of a metal", "method": {"name": "r²SCAN", "program": "dft", "known_error": "In our tests on 21 metals, its reflectance near 633 nm missed the measured one by 4 percentage points in the median, but by 19 to 28 in copper, TiN and AuAl₂, and in an earlier test by 38 in VN."}, "notes": ["The spectrum is that of independent particles, without local fields or spin–orbit coupling. The free electrons' damping isn't calculated, but taken as 0.1 eV. The transitions between bands are smeared by 0.1 eV, and their lifetimes, which would smooth peaks and dips, are left out.", "A reflectance is a flat surface's at normal incidence, and the colour is that of its mirror reflection in daylight. They and ε are means over polarisations. The film is free-standing and has that mean ε, and the sunlight is AM1.5G. The sphere is far smaller than the wavelength, and a value for a range is a mean over photon energy.", "The lowest plasmon is taken as the first energy at which ε₁ rises through zero with an ε₂ under 2, or under 5 if that zero is sharp. The strongest peak of energy loss can lie far higher. Over 8 eV ε₁ often grazes zero, so the plasmon can be many eV wide, and another zero could have counted. Its energy hasn't been tested against measurement."], "structure": {"cell": {"a": 7.167, "b": 3.192, "c": 9.053, "beta": 108.48}, "sites": [["Ta", "2e", 0.164, 0.25, 0.2881], ["Nb", "2e", 0.4929, 0.25, 0.6264], ["W", "2e", 0.5006, 0.25, 0.1216], ["Mo", "2e", 0.1691, 0.25, 0.7953], ["Mo", "2e", 0.8337, 0.25, 0.962], ["Mo", "2e", 0.8398, 0.25, 0.4566]], "relaxed_in": "r²SCAN", "starting_structure": "a calculated one from the Alexandria database"}, "values": {"unscreened_plasma_energy_of_free_electrons_eV": 6.72, "least_unscreened_plasma_energy_over_polarisations_eV": 6.44, "polarisation_of_plasmon_and_onset": "none, as they are those of the mean ε", "lowest_plasmon_eV": 10.89, "interband_onset_eV": null, "reflectance_percent": {"450 nm": 58, "550 nm": 57, "633 nm": 60, "650 nm": 61}, "permittivity_at_633_nm": {"ε1": -3.0, "ε2": 27}, "interband_ε2": {"0.5 eV": 61, "0.75 eV": 40, "1 eV": 35, "1.25 eV": 34, "1.5 eV": 32, "2 eV": 26, "3 eV": 20, "5 eV": 21}, "plasmonic_quality_−ε1/ε2_at_633_nm": 0.11, "colour_CIELAB": {"L*": 81, "a*": 2, "b*": 0, "C*": 2}, "sunlight_absorbed_by_an_opaque_piece_percent": 34, "daylight_through_a_10_nm_film_percent": 17, "width_of_hyperbolic_range_eV": 0.0, "absorption_of_a_small_sphere_in_water_um2_per_um3": {"400 to 700 nm": 11, "700 to 1350 nm": 3.9}, "mean_interband_ε2_from_800_to_2500_nm": 38}, "ground_state": {"method": "r²SCAN", "program": "dft", "energy_above_hull_meV_per_atom": 47, "magnetic_order": "none"}, "notes_on_the_results": {"notes": ["The free electrons' plasma energy is 6.72 eV (7.1 along b, 6.6 perpendicular to the bc plane and 6.4 along c). The mean ε₁ first rises through zero at 2.28 eV, but with an ε₂ of 25 that is too damped to count as a plasmon. The lowest zero that is sharp, or has little loss, is the plasmon at 10.89 eV.", "The mean ε₂ of the transitions between bands is already over 1 at 0.3 eV, the lowest energy that is looked at, so no onset is given. A clear window, in which it stays under 1 just above the plasmon, is looked for only where the plasmon lies under 5 eV.", "The absorption of a small sphere of it in water has no strong, clear peak between 0.5 and 5 eV, but rises to 25 μm² per μm³ by 5 eV. The sphere's plasmon needs ε₁ near −3.5 and a small ε₂.", "From 2.20 eV to 2.63 eV, ε₁ is negative for one polarisation and positive for another, and that is the widest of several such stretches. But to count as hyperbolic it has to be larger in size than ε₂ in both, and no such range is 0.05 eV wide. Within that stretch it comes nearest at 2.58 eV, where ε is −0.94 + 26i along c and 0.90 + 26i perpendicular to the bc plane."]}, "run_times": {"this_property": ["r²SCAN single point with independent-particle optics (12 atoms, 280 k-points, 140-point k-mesh for the optics, 203 bands, k·p interpolation between the k-points): 75 s on 16 vCPUs (AMD EPYC)."]}}